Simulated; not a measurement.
{"formula": "TiV2O4", "space_group": "Fd-3m", "property": "surface energy and band edges", "of": {"face": "(1 1 1)", "termination": "half a plane of V, with Ti at 0.62 Å beneath it as cut"}, "method": {"name": "r²SCAN+U (U = 1.4 eV on Ti and 1 eV on V) on a slab, with HSE06 for the band edges that are marked so", "program": "dft"}, "notes": ["The cut leaves half of one plane on each side, and a face that ends in a whole plane can have very different values.", "The cut breaks 9.5 V–O (2.12 to 2.14 Å) and 6.4 Ti–O (1.85 Å) bonds per nm², for the two new faces together.", "With a U, the d or f electrons at a face may have several states, and no other was sought.", "The slab is bare and stoichiometric. A learned potential (PET-OMat) chose its cut and starting positions, from which r²SCAN+U relaxed it, with its middle held.", "The remaining notes are on the crystal's structure and ground state.", "In our tests on oxides, the gap in r²SCAN with a U missed measured ones by 0.5 eV on average, and was about as often too wide as too narrow.", "r²SCAN+U can choose the wrong magnetic order, or give one to a crystal that really has none."], "caution": "Some of these results are doubtful; see the notes after them.", "structure": {"origin_choice": 2, "cell": {"a": 8.521}, "sites": [["Ti", "8a", 0.125, 0.125, 0.125], ["V", "16d", 0.5, 0.5, 0.5], ["O", "32e", 0.2502, 0.2502, 0.2502]], "relaxed_in": "r²SCAN+U (U = 1.4 eV on Ti and 1 eV on V)", "starting_structure": "a calculated one from the Open Quantum Materials Database", "slab": {"atoms": 140, "thickness_A": 24.6, "surface_cell": {"a": 6.01, "b": 10.46, "gamma": 90.0}}}, "values": {"surface_energy_J_per_m2": null, "ionisation_energy_eV": null, "electron_affinity_eV": null}, "ground_state": {"method": "r²SCAN+U", "program": "dft", "energy_above_hull_meV_per_atom": 0, "magnetic_order": "antiferromagnetic"}, "notes_on_the_results": {"notes": ["The slab, or the cell that it's set against, may not have kept the crystal's state of spins and orbitals, since the slab has under a quarter of that cell's gap. So its figures are unreliable, and none is given as a value.", "The remaining notes are on the crystal's structure and ground state.", "In its magnetic order, a distortion strains the crystal by up to 0.4% and shifts atoms by up to 0.03 Å, which is averaged out in the structure that is given."], "on_the_method": {"known_error": "None applies, since it gives no value."}}, "run_times": {"this_property": ["The learned potential PET-OMat, first guess at the structure, which DFT may not use (28 atoms): 9 s on 4 vCPUs (AMD EPYC).", "The learned potential PET-OMat, screening and relaxations of candidate slabs, 4 runs: from 3.0 min (at most 96 atoms, 1 face) to 9.2 min (at most 200 atoms, 3 faces) on 16 vCPUs (AMD EPYC), summing to 21 min.", "r²SCAN+U single point, 29 runs (spin-polarised): from 19 s (28 atoms, 100 k-points) to 14 min (140 atoms, 15 k-points, cell with vacuum) on 16 vCPUs (AMD EPYC), summing to 2.3 h.", "r²SCAN+U single point, 3 runs (28 atoms, spin-polarised): from 36 s (48 k-points) to 64 s (40 k-points) on 4 vCPUs (AMD EPYC), summing to 2.4 min.", "r²SCAN+U single point, 4 runs (spin-polarised, cell with vacuum): from 7.3 min (168 atoms, 9 k-points) to 2.2 h (140 atoms, 54 k-points) on 32 vCPUs, summing to 3.2 h.", "r²SCAN+U relaxation in a fixed cell, 9 runs (spin-polarised, cell with vacuum): from 1.7 min (56 atoms, 9 k-points, 6 steps) to 8.2 min (84 atoms, 16 k-points, 7 steps) on 16 vCPUs (AMD EPYC), summing to 40 min.", "r²SCAN+U relaxation in a fixed cell, 5 runs (spin-polarised, cell with vacuum): from 6.5 min (140 atoms, 12 k-points, 3 steps) to 10 min (168 atoms, 6 k-points, 7 steps) on 32 vCPUs (AMD EPYC), summing to 42 min.", "r²SCAN+U single point with band energies (168 atoms, 9 k-points, bands at 14 k-points, spin-polarised, cell with vacuum): 12 min on 32 vCPUs (AMD EPYC).", "r²SCAN+U single point with band energies (28 atoms, 32 k-points, bands at 1 k-point, spin-polarised): 29 s on 4 vCPUs (AMD EPYC).", "r²SCAN+U single point with band energies, 6 runs (spin-polarised, cell with vacuum): from 5.0 min (84 atoms, 16 k-points, bands at 20 k-points) to 21 min (168 atoms, 9 k-points, bands at 14 k-points) on 16 vCPUs (AMD EPYC), summing to 85 min.", "HSE06 single point (28 atoms, 32 k-points, spin-polarised): 75 s on 16 vCPUs (AMD EPYC).", "HSE06 single point, with its SCF unconverged (112 atoms, 4 k-points, spin-polarised, cell with vacuum): 45 min on 32 vCPUs (Intel Xeon).", "HSE06 single point, 5 runs (spin-polarised, cell with vacuum): from 1.8 h (84 atoms, 6 k-points) to 5.8 h (112 atoms, 4 k-points) on 32 vCPUs, summing to 16 h.", "HSE06 single point, 2 runs (56 atoms, spin-polarised, cell with vacuum): 38 min (4 k-points) and 94 min (9 k-points) on 16 vCPUs (AMD EPYC).", "Together these used 770 vCPU-hours.", "These runs were for 7 cuts of its faces together."]}}